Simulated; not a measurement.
{"formula": "Cs2Cd3Te4", "space_group": "Ibam", "property": "relaxed structure and ground state", "method": {"name": "HSEsol", "program": "dft", "in_general": "The crystal is relaxed with density functional theory in a plane-wave PAW code, using HSEsol, a hybrid of PBEsol with a quarter of exact exchange at short range, with spin. DFT starts from a learned potential's guess (PET-MAD or PET-OMat) where that lies near the starting structure, and from the starting structure too where the guess goes far. A few collinear magnetic orders are tried wherever a moment survives, and the relaxation keeps the starting symmetry unless such an order lowers it. All this is at 0 K, for perfectly ordered crystals, without zero-point energy, spin–orbit coupling, a Hubbard U or long-range dispersion forces. Here r²SCAN relaxes each crystal first and searches its magnetic orders. HSEsol then relaxes it again on a coarser k-mesh, and its energy is corrected to the usual mesh by the change that r²SCAN shows between the two. In HSE06, where we tested it, that leaves an error of about 2 meV per atom in an insulator, and up to 20 in a metal. Where both functionals give a crystal no moments and a gap of over 0.15 eV, and r²SCAN shows that the coarser mesh displaces its structure, that is corrected in the same way.", "caveats": ["Spin–orbit coupling, which is left out, may narrow this gap. In our tests on 257 tellurides, pooled over methods from PBE and r²SCAN to hybrids and G₀W₀, it took 0.2 eV off the gap in the median, and up to 0.6.", "HSEsol keeps HSE06's screening length, which HSE06's authors chose partly by its agreement with 13 solids' measured band gaps, and this crystal may have been among them."]}, "structure": {"cell": {"a": 6.724, "b": 13.109, "c": 15.363}, "sites": [["Cs", "8j", 0.2311, 0.3777, 0], ["Cd", "4a", 0, 0, 0.25], ["Cd", "8g", 0, 0.2727, 0.25], ["Te", "16k", 0.2237, 0.8686, 0.3584]], "relaxed_in": "HSEsol", "starting_structure": "a measured one from the Crystallography Open Database", "before_relaxation": {"space_group": "Ibam", "cell": {"a": 6.667, "b": 13.01, "c": 15.39}, "sites": [["Cs", "8j", 0.2312, 0.378, 0], ["Cd", "4a", 0, 0, 0.25], ["Cd", "8g", 0, 0.2719, 0.25], ["Te", "16k", 0.2264, 0.8697, 0.3593]]}}, "values": {"volume_Å3_per_atom": 37.62, "density_g_per_cm3": 5.46, "formation_energy_eV_per_atom": -0.832, "band_gap_eV": 2.4, "least_direct_gap_eV": 2.4, "magnetic_order": "none"}, "measured": ["Measured at an unlisted temperature: a = 6.667 Å, b = 13.010 Å and c = 15.390 Å (Narducci and Ibers, Journal of Alloys and Compounds 306, 170, 2000; COD 1521662). The relaxed volume is 1.4% larger. In the measured cell, the relaxed fractional coordinates put every atom within 0.03 Å of its measured place."], "notes_on_the_results": {"notes": ["Relaxed Cs₂Cd₃Te₄: space group Ibam, 18 atoms in the primitive cell, 37.62 Å³ per atom, 5.46 g/cm³", "Neighbours: Cs has 8 Te at 3.89 to 4.05 Å [CsTe₈ cube]. Cd1 has 4 Te at 2.83 Å [CdTe₄ tetrahedron, angles 105 to 116°]. Cd2 has 4 Te (2 at 2.79 and 2 at 2.91 Å) and 2 Cd at 3.41 Å [CdTe₄ tetrahedron, angles 101 to 127°]. Te has 3 Cd (1 at 2.79, 1 at 2.83 and 1 at 2.91 Å) and 4 Cs at 3.89 to 4.05 Å.", "Formation energy: −0.832 eV per atom, from bcc Cs (space group Im-3m), hcp Cd (space group P6_3/mmc) and trigonal Te (space group P3_121).", "Magnetism: no moments.", "r²SCAN had relaxed the crystal to 39.45 Å³ per atom.", "Band gap (HSEsol): 2.40 eV, direct, at Γ. Spin–orbit coupling, which is left out, may narrow this gap. In our tests on 257 tellurides, pooled over methods from PBE and r²SCAN to hybrids and G₀W₀, it took 0.2 eV off the gap in the median, and up to 0.6. On this structure r²SCAN's gap is 2.25 eV, and direct."]}, "run_times": {"this_calculation": ["r²SCAN single point, 3 runs (18 atoms): from 33 s (16 k-points) to 1.8 min (24 k-points, spin-polarised) on 4 vCPUs (Intel Xeon), summing to 3.4 min.", "r²SCAN relaxation, 2 runs (18 atoms): 9 s (72 k-points, 2 steps) and 13 s (24 k-points, 5 steps) on 16 vCPUs (AMD EPYC).", "HSEsol relaxation (18 atoms, 16 k-points, 6 steps): 11 min on 32 vCPUs (AMD EPYC).", "r²SCAN single point with band energies (18 atoms, 24 k-points, bands at 29 k-points): 13 s on 16 vCPUs (Intel Xeon).", "r²SCAN single point with band energies (18 atoms, 24 k-points, bands at 4 k-points): 21 s on 4 vCPUs (Intel Xeon).", "HSEsol single point with band energies (18 atoms, 24 k-points, bands at 1 k-point): 2.4 min on 32 vCPUs (AMD EPYC).", "Together these used 7.6 vCPU-hours."]}}